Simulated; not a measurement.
{"formula": "Ti4CN3", "space_group": "Pm-3m", "property": "orbital make-up of the electronic states", "method": {"name": "r²SCAN, with Löwdin's projections of the states", "program": "our DFT code", "known_error": "In our tests on 61 crystals, our DFT code and VASP agreed within 0.05 eV on a centre and 1 point on a share nine times in ten, but another choice of orbitals often changes a share by 10 to 60% of itself, and typically moves a centre by 0.1 eV, or by 0.3 for an early metal's d and 0.7 for a metal's p."}, "notes": ["Our DFT code projects the states on free atoms' orbitals, made orthogonal by Löwdin's method, and our own script averages over energy, so counts and shares are approximate.", "A shell's centre is the mean energy of the middle 80% of its filled states, over all its element's atoms, and its marks are the means around their 10% and 90% points. Its count includes its share of the bonds, so a formally empty shell has one too.", "What a shell has below the lowest energy that is counted, as in the 2s bands of N, O and F, is left out, so its count can be short.", "Energies are from the Fermi level, and states are counted down to −12 eV. A shell may have gaps between its marks, so its centre is a mean and needn't be a level. Weight in a distant band can pull a mark far out, and the centre too.", "Densities of states are of both spins, and are converged to about 5%, except beside narrow peaks and in dips. Those at the Fermi level are averaged over about 0.1 eV, so beside a steep edge they take in its tail.", "The rest of the states lies in shells that aren't named, such as most elements' outer s, or in no orbital, as between the atoms. Most metals' empty p shells aren't projected on, so their neighbours' counts and shares take in part of that weight."], "values": {"filled_shells": {"Ti 3d": {"electrons_per_atom": 2.5, "centre_eV": -4.04, "lower_mark_eV": -6.7, "upper_mark_eV": -0.5}, "C 2p": {"electrons_per_atom": 3.4, "centre_eV": -3.97, "lower_mark_eV": -6.2, "upper_mark_eV": -2.1}, "N 2p": {"electrons_per_atom": 4.2, "centre_eV": -5.38, "lower_mark_eV": -6.9, "upper_mark_eV": -3.5}}, "states_at_the_fermi_level_per_eV_per_atom": 0.36, "mean_states_per_eV_per_atom_in_ranges_from_the_fermi_level": {"−1.5 to 0 eV": 0.23, "−0.3 to 0 eV": 0.34, "0 to 0.3 eV": 0.38, "0 to 1.5 eV": 0.58}, "shares_at_the_fermi_level_percent": {"Ti 3d": 83, "N 2p": 10, "C 2p": 4, "the rest": 2}, "states_at_the_fermi_level_per_eV_per_atom_of_its_element": {"Ti 3d": 0.6, "C 2p": 0.13, "N 2p": 0.098}}, "structure": {"cell": {"a": 4.254}, "sites": [["Ti", "1a", 0, 0, 0], ["Ti", "3c", 0, 0.5, 0.5], ["C", "1b", 0.5, 0.5, 0.5], ["N", "3d", 0.5, 0, 0]], "relaxed_in": "r²SCAN", "starting_structure": "an ordered model of a disordered alloy, made by putting other elements into a structure from the Materials Project or the Crystallography Open Database and relaxing it with the learned potential PET-OMat"}, "ground_state": {"method": "r²SCAN", "program": "our DFT code", "energy_above_hull_meV_per_atom": 5, "magnetic_order": "none"}, "notes_on_the_results": {"notes": ["Within 1.5 eV of the Fermi level the density of states, per eV and atom and averaged over about 0.1 eV, is highest (0.93) at the upper end of that range. Within 1.5 eV of the Fermi level it is lowest (0.081) at the lower end of that range."]}, "run_times": {"this_property": ["Our DFT code, r²SCAN single point with density of states (8 atoms, 8×8×8 k-mesh, 16×16×16 k-mesh for the density of states): 8 s on 4 vCPUs (AMD EPYC)."]}}